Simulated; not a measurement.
{"formula": "ZnMnCr2O6", "space_group": "R3", "property": "refractive index and optical absorption", "method": {"name": "r²SCAN+U by independent particles, moved to HSE06's gap, without excitons, local fields, phonons or spin–orbit coupling", "program": "dft", "known_error": "We have no test on magnets, and in our tests on 54 other crystals with direct gaps over 1.2 eV, it missed the refractive index measured below the gap by 3% on average."}, "notes": ["In a magnet one shift for all transitions is crude, and those within an ion's own shell, which colour many such crystals, are missing.", "The onsets share the error of HSE06's gap. In our tests on 44 magnetic insulators of 3d metals, HSE06 missed the measured gap, mostly an edge of absorption, by 0.7 eV on average, and was usually too wide.", "Coordinates of k are in the reciprocal axes of the conventional cell.", "The remaining notes are on the crystal's structure and ground state.", "In our tests on oxides, the gap in r²SCAN with a U missed measured ones by 0.5 eV on average, and was about as often too wide as too narrow.", "r²SCAN+U can choose the wrong magnetic order, or give one to a crystal that really has none."], "values": {"refractive_index_at_long_wavelengths": 2.42, "electronic_permittivity": 5.84, "refractive_index_at_589_nm": 2.6, "birefringence_at_long_wavelengths": 0.006, "birefringence_at_589_nm": 0.002, "abbe_number": 7.4, "onset_of_direct_absorption_at_1_per_μm_eV": 2.91, "onset_above_band_gap_eV": 0.12, "onset_of_direct_absorption_at_10_per_μm_eV": 2.97, "direct_absorption_at_589_nm_per_μm": 0, "efficiency_of_an_ideal_solar_cell_0.5_μm_thick_by_direct_absorption_percent": 5.4}, "structure": {"cell": {"a": 4.999, "c": 13.525}, "sites": [["Zn", "3a", 0, 0, 0], ["Mn", "3a", 0, 0, 0.4803], ["Cr", "3a", 0, 0, 0.2822], ["Cr", "3a", 0, 0, 0.7903], ["O", "9b", 0.0161, 0.2998, 0.3861], ["O", "9b", 0.0205, 0.674, 0.5468]], "relaxed_in": "r²SCAN+U (U = 1.7 eV on Mn and 1 eV on Cr)", "starting_structure": "a calculated one from the Alexandria database"}, "ground_state": {"method": "r²SCAN+U", "program": "dft", "energy_above_hull_meV_per_atom": 48, "magnetic_order": "ferromagnetic"}, "notes_on_the_results": {"notes": ["Every transition is moved up by 1.28 eV, which makes the least direct gap 2.91 eV, as in HSE06. The band gap in HSE06 is 2.79 eV, and without phonons nothing is absorbed between the two.", "The transition across r²SCAN+U's least direct gap, at the zone-boundary point k = (0, 0.5, 1), is weak: its Kane energy 2|p|²/m is 0.10 eV, as a mean over polarisations (0.10 across c and 0.11 along c). No transition at that point up to 3.0 eV higher has a mean Kane energy of 1 eV. But absorption is strong just above that gap, so the transition across the least direct gap doesn't describe the edge.", "Up to 10 eV, the mean ε₂, smoothed, has peaks of 5.4 at 3.4 eV, 5.5 at 5.4 eV and 6.5 at 7.0 eV.", "Sunlight (AM1.5G) offers 3.2 mA/cm² above the band gap of 2.79 eV, of which a film 500 nm thick on a mirror, with no reflection at its front, absorbs 2.4 by direct transitions. With only the radiative loss of a perfect absorber with that gap, a film's efficiency would be 5.4%."]}, "run_times": {"this_property": ["HSE06 single point with band energies (10 atoms, 81 k-points, bands at 4 k-points, spin-polarised): 37 s on 16 vCPUs (AMD EPYC).", "r²SCAN+U single point with independent-particle optics, 2 runs (10 atoms, 8×8×8 k-mesh, spin-polarised): 51 s (1 k-point for the optics, 29 empty bands) and 3.6 min (40 empty bands) on 16 vCPUs (AMD EPYC).", "Together these used 81 vCPU-minutes."]}}